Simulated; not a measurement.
{"formula": "YbBiGeO5", "space_group": "Pbca", "property": "Bader charges", "method": {"name": "r²SCAN, with Bader's analysis of the density", "program": "our DFT code", "known_error": "In our tests on over 100 crystals, our DFT code's and VASP's mean charges of an element differed by 0.01 e in the median, and by about 0.3 e at most, in perchlorates, where our DFT code's match a calculation with all the electrons."}, "notes": ["Sites are numbered by element in the order of the structure's list, and are given only where an element's atoms differ by 0.05 e or more.", "A Bader charge is not an oxidation state: in a salt it's usually smaller, and in an alloy it also counts how the atoms share the space.", "Our own script averages the atoms' charges, and gives any maximum of the density on a bond between two like atoms of a non-metal or metalloid to those atoms.", "The values leave out spin–orbit coupling.", "The remaining notes are on the crystal's structure and ground state.", "r²SCAN binds trivalent Yb too weakly, by about 0.6 eV for each Yb atom beyond its usual error, and divalent YbCl₂ by 0.4, in our tests against measurement. It also puts Yb's filled 4f levels too high, which narrows the gap of a compound of divalent Yb or closes it.", "Beside the open 4f shell of trivalent Ce, Eu or Yb, the gap in r²SCAN usually opens at the 4f levels, and was 4 to 8 times too narrow in our tests on five oxides.", "With spin–orbit coupling a gap in r²SCAN is usually too narrow, so it needn't be nearer the real one than the gap without.", "r²SCAN can choose the wrong magnetic order, or give one to a crystal that really has none."], "caution": "The crystal's structure or ground state is in some doubt; see the notes after the results.", "structure": {"cell": {"a": 5.304, "b": 15.237, "c": 10.925}, "sites": [["Yb", "8c", 0.0101, 0.0529, 0.1409], ["Bi", "8c", 0.0418, 0.7368, 0.1456], ["Ge", "8c", 0.0049, 0.0956, 0.5978], ["O", "8c", 0.0621, 0.1984, 0.669], ["O", "8c", 0.15, 0.5219, 0.8065], ["O", "8c", 0.1922, 0.6245, 0.0264], ["O", "8c", 0.2008, 0.5605, 0.5415], ["O", "8c", 0.2478, 0.6507, 0.2658]], "relaxed_in": "r²SCAN", "starting_structure": "a measured one from the Crystallography Open Database"}, "values": {"mean_charges_e": {"Yb": 2.22, "Bi": 1.95, "Ge": 2.45, "O": -1.32}, "charges_of_unlike_sites_e": {"O1": -1.31, "O2": -1.35, "O3": -1.33, "O4": -1.35, "O5": -1.29}, "mean_basin_volumes_Å3": {"Yb": 12.2, "Bi": 20.1, "Ge": 7.7, "O": 14.1}}, "ground_state": {"method": "r²SCAN", "program": "our DFT code", "energy_above_hull_meV_per_atom": 0, "magnetic_order": "antiferromagnetic"}, "notes_on_the_results": {"notes": ["The remaining notes are on the crystal's structure and ground state.", "The ground state's band edges weren't searched for again with spin–orbit coupling, so its gap with that may be too wide."]}, "run_times": {"this_property": ["Our DFT code, r²SCAN single point with Bader charges (64 atoms, 48 k-points, spin-polarised): 27 min on 16 vCPUs (Intel Xeon)."]}}